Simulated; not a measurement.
{"formula": "NiPt6Ge", "space_group": "Fmmm", "property": "magnetic ground state among collinear orders", "method": {"name": "r²SCAN", "program": "dft", "known_error": "On metals of V to Ni other than oxides and halides in our tests, it told rightly whether a magnet has a net moment or is an antiferromagnet in 82 of 96, made strong magnets' net moments 14% too large on average, and gave moments to 13 of 22 that have no magnetic order. Its competing phases and elements may have used any of our builds. Put on one zero, their energies agreed within 0.13 meV per atom in nine of ten, but about one magnetic run in fifty ended in another state."}, "notes": ["The moments are spins alone, and a site's is that within a sphere whose radius is about 0.4 of its atom's shortest bond.", "A label such as Pt1 counts that element's sites, in the structure's order.", "The values with spin–orbit coupling rest on a further run, with no atom moved and the spins started along c. All the others leave it out.", "Moments that are too large can reverse the polarisation's sign, as they do in iron.", "In our tests r²SCAN made most magnetic metals' net moments too large, a few by over half. A weak moment can be several times too large, and even a large one may not be real."], "caution": "Some of these results are doubtful; see the notes after them.", "values": {"magnetic_order": "ferromagnetic", "kind_of_order_is_decided_in_this_method": true, "net_moment_μB_per_formula_unit": 1.51, "magnetisation_T": 0.15, "site_moments_μB": {"Ni": 0.8, "Pt1": 0.13, "Pt2": 0.14}, "spin_polarisation_at_fermi_level_percent": -22, "with_spin_orbit": {"sizes_of_spin_moments_μB": {"Ni": 0.73, "Pt": 0.11}, "net_spin_moment_μB_per_formula_unit": 1.3}, "without_it_on_the_same_k_points": {"sizes_of_spin_moments_μB": {"Ni": 0.81, "Pt": 0.15}, "net_spin_moment_μB_per_formula_unit": 1.63}, "list_of_orders": [{"order": "parallel spins", "energy_meV_per_magnetic_atom": 0}, {"order": "spins opposed in none of the Ni–Ni pairs at 4.31 Å, none at 6.67 Å and half at 7.03 Å", "energy_meV_per_magnetic_atom": 22}, {"order": "spins opposed in all of the Ni–Ni pairs at 4.31 Å, none at 6.67 Å and all at 7.03 Å", "energy_meV_per_magnetic_atom": 30}, {"order": "spins opposed in none of the Ni–Ni pairs at 4.31 Å, none at 6.67 Å and all at 7.03 Å", "energy_meV_per_magnetic_atom": 30}]}, "structure": {"cell": {"a": 5.457, "b": 6.671, "c": 12.958}, "sites": [["Ni", "4a", 0, 0, 0], ["Pt", "8i", 0, 0, 0.2469], ["Pt", "16j", 0.25, 0.25, 0.113], ["Ge", "4b", 0, 0, 0.5]], "relaxed_in": "r²SCAN", "starting_structure": "a calculated one from the Alexandria database"}, "ground_state": {"method": "r²SCAN", "program": "dft", "energy_above_hull_meV_per_atom": 77}, "notes_on_the_results": {"notes": ["By their coarse meshes of k-points, the list's energies can be several meV off.", "The polarisation is averaged over about 0.1 eV, and is negative since it favours the minority spin.", "This is the lowest state found from nine collinear starts. The list's distances and energies, per Ni, are from rougher runs with fewer k-points, on the structure relaxed from parallel spins. With the full k-points, and relaxed only where that promised a gain, the best other state of short period (spins opposed in all of the pairs at 4.31 Å, none at 6.67 Å and all at 7.03 Å) lies 33 meV per Ni higher. An order that turns over less often, as with two layers up and two down, or unevenly, as with one spin in four, lies closer to parallel spins, at +22 meV per Ni in the rougher runs, but isn't counted as the best other state. The list leaves out further states, from +35 up."]}}